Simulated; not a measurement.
{"formula": "Sr2ZrRuO6", "space_group": "Fm-3m", "property": "band gap", "method": {"name": "HSE06, without phonons or spin–orbit coupling", "program": "dft", "known_error": "In our one test on a magnet of a 4d or 5d metal HSE06's gap was about 2 eV wider than the measured one, and in 44 magnetic insulators of 3d metals it missed by 0.7 eV on average."}, "notes": ["The least direct gap is taken within one spin.", "HSE06's band edges were sought on its k-mesh, at points where the ground state's bands lie at or near their edges, and where its own levels pointed to a narrower gap. So a place that symmetry doesn't fix is usually taken from those bands, and is only rough.", "Coordinates of k are in the reciprocal axes of the conventional cell.", "The remaining notes are on the crystal's structure and ground state.", "Without a U, r²SCAN can turn an insulating oxide or halide with moments into a metal.", "r²SCAN can give a metal moments that are too large, or that the real one lacks, and can choose the wrong order."], "caution": "Some of these results are doubtful; see the notes after them.", "values": {"band_gap_eV": 0.8, "gap_type": "indirect", "valence_top_at": "W", "conduction_bottom_at": "Γ", "least_direct_gap_eV": 1.71, "least_direct_gap_at": "near k = (0.6, 0.2, 0.2)"}, "structure": {"cell": {"a": 8.061}, "sites": [["Sr", "8c", 0.25, 0.25, 0.25], ["Zr", "4a", 0, 0, 0], ["Ru", "4b", 0.5, 0.5, 0.5], ["O", "24e", 0.2557, 0, 0]], "relaxed_in": "r²SCAN", "starting_structure": "a calculated one from the Alexandria database"}, "ground_state": {"method": "r²SCAN", "program": "dft", "energy_above_hull_meV_per_atom": 10, "band_gap_eV": 0.0, "magnetic_order": "ferromagnetic"}, "notes_on_the_results": {"notes": ["Both edges belong to the minority spin.", "HSE06's state is the lower of two that were found with the d or f orbitals filled differently, by 27 meV per atom.", "HSE06 can hold up moments and open a false gap in a compound of a 4d or 5d metal that is really a metal, as many ruthenates and molybdates are.", "The structure was relaxed as a metal's, since r²SCAN leaves it no gap.", "The remaining notes are on the crystal's structure and ground state.", "The Ru ions lie on a symmetry axis and, by a rough count from the net moment, may have their d level partly filled. Uniform strains that split it led to no clearly lower state, but no run started from a Jahn–Teller distortion that alternates from ion to ion. So r²SCAN could have missed a gap that needs such a distortion, or an order of the orbitals or charges.", "The ground state leaves out spin–orbit coupling, which is strong on Ru, and can change or remove the moments, and with them the order and any gap."]}, "run_times": {"this_property": ["HSE06 single point with band energies (10 atoms, 5×5×5 k-mesh, bands at 5 k-points, spin-polarised): 75 s on 16 vCPUs (AMD EPYC).", "PBEsol+U single point, 3 runs (10 atoms, 3×3×3 k-mesh, spin-polarised): 4 to 5 s each on 4 vCPUs (AMD EPYC), summing to 13 s.", "PBEsol+U search for the lowest filling of the orbitals (10 atoms, 3×3×3 k-mesh, spin-polarised, light settings): 51 s on 4 vCPUs (AMD EPYC).", "PBEsol+U single point (10 atoms, 3×3×3 k-mesh, spin-polarised): 5 s on 4 vCPUs (AMD EPYC).", "HSE06 single point with band energies (10 atoms, 5×5×5 k-mesh, bands at 5 k-points, spin-polarised): 40 s on 16 vCPUs (AMD EPYC).", "Together these used 35 vCPU-minutes."]}}